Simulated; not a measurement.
{"material": "amorphous SiO₂/largely crystalline HfO₂ with an oxide layer of 50% P and 50% Y", "family": "dipole layers between amorphous silica and largely crystalline hafnia", "design": {"dopant": "P", "codopant": "Y", "share": 50}, "added_cations_1e14_per_cm2": {"P": 3.63, "Y": 3.63}, "method": "Learned potentials made this structure. NEP89 quenched the two films, and PET-MAD relaxed them, and then, with every mass set to 25 u, melted the middle of the stack at 5000 K, held it at 3200 K for 4.5 ps, cooled it to 1400 K in 9 ps and then to 100 K, and relaxed it. r²SCAN at 500 eV (PAW, Γ point, dipole correction) then relaxed it for up to 12 steps, towards 0.12 eV/Å. Atoms tagged 0 stayed where the potentials put them, and those tagged 2 moved as one body. A threshold shift is the vacuum step of a blank, which is the same stack with a layer of HfO₂, less this stack's. In trials with P alone, no chain of bonds joined the silica to the hafnia in 3 of 16 cells. The shift of such a cell is that of two separate faces with the oxide between them, and not of a bonded gate stack.", "check_against_measurements": "This method missed its check: for six elements, differences between mean shifts were 0.32 V off, where 0.25 was allowed and predicting no change gives 0.44. That supports a large change's direction, and not its size. The other quantities are unchecked. No measured shift was compared for P. Measured with Y alone, in other stacks: −0.14 V for 0.1 nm of its oxide, and −0.22 V for 0.7 nm (Zheng et al., IEEE Transactions on Electron Devices, 2022).", "limits": "There is no silicon channel, gate metal or fixed charge, and the layer was put at the interface by hand. The potentials have no explicit long-range electrostatics. PET-MAD's energies favour large dipoles more than r²SCAN's do, so it probably exaggerates differences between layers. The slab's free faces can set its gap.", "note": "This is one small glass. Its step scatters by about 0.8 V from glass to glass, so only the mean of many is a prediction. A state's shares are as the DFT code divides it among the atoms, and another division would give other shares.", "caution": "Some of these results are doubtful; see the notes after them.", "zero_of_the_shifts": "The blank only adds HfO₂ to HfO₂, which should shift nothing, yet its vacuum step lies 0.26 ± 0.05 V from that of the stack with no layer, for an unknown cause. So the zero of these shifts is unsure by about that much, and those from the blank were mostly more negative than the measured ones.", "threshold_shift_of_all_cells_V": {"mean": -0.352, "standard_error": 0.103, "cells": 126, "mean_from_the_stack_with_no_layer": -0.091}, "r2SCAN": {"vacuum_step_hafnia_less_silica_eV": -0.269, "slab_gap_eV": 4.39, "highest_filled_state_shares": {"O": 0.95, "Si": 0.0, "Hf": 0.04, "Y": 0.0, "P": 0.0}, "lowest_empty_state_shares": {"O": 0.53, "Si": 0.06, "Hf": 0.33, "Y": 0.08, "P": 0.01}, "threshold_shift_V": -0.465, "largest_force_left_eV_per_angstrom": 0.697, "dopants": {"P": {"effective_coordination_number": 3.9, "oxygen_bond_angstrom": 1.537, "share_of_its_oxygens_on_Si": 0.12, "share_of_its_oxygens_on_Hf": 0.38}, "Y": {"effective_coordination_number": 5.13, "oxygen_bond_angstrom": 2.239, "share_of_its_oxygens_on_Si": 0.1, "share_of_its_oxygens_on_Hf": 0.52}}, "Si_O_Si_bridges": 46, "oxygens_on_one_Si": 4, "O_O_bonds": 0}, "structure_from_the_learned_potentials": {"cell_angstrom": [10.5, 10.5, 30.0], "elements": "O O Si O O O O O O O Si O O O Si Si O O Si Si O O Si Si O O Si O Si Si O Si Si Si Si Si O Si Si O Si O Si O O O O O Si O O O O O O Si O O O O O O O Si O O Si O O O O O O Hf Hf Hf O O O Hf O O O O O Hf O O O Hf Hf Hf O O O Hf O O O O O Hf O O O O O O O Hf O O O O Hf O Hf O O Hf Hf O O O Hf O O O O O Hf O Hf Hf Hf Hf O Hf O O O Hf O Hf O Y O O O P O O O O O O Y O O P P O O Y P Y O O", "tags": "101000101101001011110110100000111000111111111010111100001000001000010111221122212111221111121222212112122121221211111212211122222221111211122221111111111111111111111111", "positions_angstrom": [[8.397, 8.767, 10.153], [10.096, 2.97, 6.222], [1.069, 9.552, 11.319], [10.276, 7.886, 8.345], [8.275, 9.634, 7.702], [0.673, 5.413, 7.464], [8.125, 4.305, 10.61], [6.567, 9.819, 5.557], [1.191, 6.304, 9.899], [0.651, 0.436, 12.045], [7.968, 6.648, 6.571], [5.897, 5.825, 13.041], [10.433, 0.871, 7.767], [6.603, 4.826, 8.563], [6.361, 7.085, 12.099], [10.237, 1.318, 6.212], [3.974, 3.864, 13.185], [10.498, 3.759, 16.201], [9.623, 1.086, 12.127], [2.236, 5.557, 10.862], [8.426, 7.992, 5.715], [3.409, 2.013, 11.429], [5.5, 4.26, 12.773], [3.906, 7.888, 8.121], [3.484, 6.539, 11.217], [9.047, 0.356, 5.588], [1.273, 0.52, 8.598], [5.052, 3.951, 6.742], [8.095, 9.594, 6.089], [8.754, 8.41, 8.654], [5.684, 4.037, 11.16], [3.83, 8.131, 11.115], [3.154, 2.624, 9.93], [2.573, 0.771, 6.058], [4.541, 2.48, 7.192], [5.128, 10.182, 6.222], [2.547, 8.954, 11.693], [0.581, 4.225, 12.769], [8.793, 8.797, 11.714], [7.778, 7.789, 12.497], [6.703, 4.895, 10.178], [5.164, 8.219, 12.045], [3.075, 2.466, 12.987], [2.776, 4.2, 10.181], [1.628, 5.479, 12.406], [2.347, 10.496, 7.494], [9.51, 2.008, 13.405], [4.578, 6.407, 7.972], [9.407, 3.416, 10.237], [0.03, 4.006, 11.261], [6.536, 6.448, 10.615], [9.288, 1.859, 10.699], [7.896, 7.128, 8.14], [5.435, 1.147, 6.904], [3.135, 2.264, 6.396], [9.962, 4.317, 7.184], [8.61, 10.305, 12.252], [4.354, 2.448, 8.799], [2.32, 7.533, 7.882], [6.473, 6.124, 6.214], [8.878, 5.3, 6.461], [1.109, 0.936, 5.377], [4.111, 8.533, 9.591], [0.96, 6.769, 8.358], [9.624, 3.639, 8.631], [4.681, 8.892, 7.108], [5.628, 5.337, 7.365], [1.848, 1.866, 9.318], [3.78, 10.468, 5.298], [10.408, 8.464, 11.747], [9.328, 6.008, 16.068], [1.052, 9.875, 9.721], [5.787, 5.703, 22.691], [7.042, 2.201, 24.272], [0.841, 2.149, 20.615], [5.994, 2.109, 20.547], [8.51, 5.705, 22.878], [5.788, 2.202, 22.69], [5.75, 0.452, 24.647], [3.326, 7.203, 19.284], [5.748, 7.458, 24.647], [2.532, 9.098, 19.24], [1.555, 3.015, 13.195], [4.584, 3.854, 21.077], [0.495, 3.954, 24.639], [9.626, 7.453, 23.165], [1.906, 0.42, 20.874], [7.399, 2.03, 18.814], [1.821, 3.976, 20.891], [2.917, 10.379, 15.476], [8.711, 0.513, 19.378], [7.044, 9.2, 24.272], [9.887, 0.414, 21.044], [3.262, 2.204, 22.887], [5.79, 9.198, 22.689], [9.624, 3.953, 23.164], [0.496, 0.453, 24.64], [9.972, 7.524, 20.981], [8.512, 9.202, 22.879], [1.922, 7.31, 20.821], [4.573, 0.62, 21.067], [4.374, 7.456, 23.177], [4.738, 2.252, 18.988], [8.191, 7.452, 24.695], [2.936, 3.954, 24.699], [2.068, 5.594, 18.983], [5.748, 3.956, 24.648], [4.626, 5.505, 19.09], [8.189, 3.953, 24.691], [1.787, 9.202, 24.272], [2.227, 2.207, 19.11], [0.494, 7.453, 24.64], [4.696, 7.512, 20.893], [7.91, 9.242, 18.982], [5.903, 5.697, 20.595], [9.799, 3.947, 21.028], [3.382, 0.461, 19.36], [0.538, 5.697, 22.683], [7.055, 7.095, 19.871], [1.788, 5.701, 24.271], [7.043, 5.703, 24.272], [9.973, 2.241, 19.104], [0.108, 9.953, 18.757], [2.362, 8.736, 14.638], [9.625, 0.454, 23.166], [3.26, 9.206, 22.887], [2.935, 0.454, 24.702], [3.26, 5.705, 22.885], [0.534, 2.201, 22.685], [8.191, 0.452, 24.694], [4.376, 0.454, 23.178], [3.505, 0.608, 17.25], [0.566, 5.767, 20.511], [0.91, 9.116, 20.608], [6.324, 9.084, 20.342], [4.376, 3.956, 23.175], [9.53, 5.56, 18.963], [8.737, 3.787, 19.337], [7.192, 0.416, 20.807], [0.537, 9.199, 22.685], [8.508, 2.202, 22.878], [1.789, 2.203, 24.271], [2.934, 7.454, 24.7], [3.28, 3.904, 19.497], [3.271, 1.273, 14.05], [8.367, 7.282, 17.836], [10.096, 4.764, 13.941], [6.399, 3.29, 13.733], [4.655, 7.018, 15.166], [10.415, 5.134, 15.526], [4.882, 9.455, 15.842], [0.953, 0.046, 16.332], [3.977, 7.718, 17.426], [7.061, 1.384, 15.31], [7.092, 4.028, 20.449], [5.259, 2.876, 16.037], [9.304, 2.078, 15.523], [6.45, 7.711, 16.817], [1.305, 5.782, 15.441], [6.551, 2.861, 15.259], [5.031, 7.949, 16.32], [5.248, 9.894, 18.921], [9.154, 0.443, 17.112], [2.741, 6.776, 14.223], [10.347, 9.929, 17.201], [5.67, 0.892, 17.216], [7.717, 3.657, 15.836], [9.938, 8.53, 16.843]]}, "structure_after_r2SCAN": {"cell_angstrom": [10.5, 10.5, 30.0], "elements": "O O Si O O O O O O O Si O O O Si Si O O Si Si O O Si Si O O Si O Si Si O Si Si Si Si Si O Si Si O Si O Si O O O O O Si O O O O O O Si O O O O O O O Si O O Si O O O O O O Hf Hf Hf O O O Hf O O O O O Hf O O O Hf Hf Hf O O O Hf O O O O O Hf O O O O O O O Hf O O O O Hf O Hf O O Hf Hf O O O Hf O O O O O Hf O Hf Hf Hf Hf O Hf O O O Hf O Hf O Y O O O P O O O O O O Y O O P P O O Y P Y O O", "tags": "101000101101001011110110100000111000111111111010111100001000001000010111221122212111221111121222212112122121221211111212211122222221111211122221111111111111111111111111", "positions_angstrom": [[8.447, 8.803, 10.158], [10.096, 2.97, 6.222], [1.126, 9.552, 11.293], [10.276, 7.886, 8.345], [8.275, 9.634, 7.702], [0.673, 5.413, 7.464], [8.117, 4.239, 10.626], [6.567, 9.819, 5.557], [1.175, 6.324, 9.91], [0.745, 0.459, 11.995], [7.968, 6.648, 6.571], [6.073, 5.766, 12.925], [10.433, 0.871, 7.767], [6.603, 4.826, 8.563], [6.462, 7.108, 12.072], [10.237, 1.318, 6.212], [4.048, 3.942, 13.089], [10.246, 4.144, 16.49], [9.732, 1.118, 12.005], [2.201, 5.559, 10.888], [8.426, 7.992, 5.715], [3.496, 2.051, 11.338], [5.55, 4.274, 12.562], [3.906, 7.888, 8.121], [3.456, 6.54, 11.254], [9.047, 0.356, 5.588], [1.273, 0.52, 8.598], [5.052, 3.951, 6.742], [8.095, 9.594, 6.089], [8.754, 8.41, 8.654], [5.589, 4.147, 10.945], [3.87, 8.116, 11.116], [3.143, 2.66, 9.882], [2.573, 0.771, 6.058], [4.541, 2.48, 7.192], [5.128, 10.182, 6.222], [2.614, 9.005, 11.632], [0.619, 4.083, 12.768], [8.855, 8.849, 11.723], [7.838, 7.861, 12.52], [6.762, 4.952, 10.141], [5.225, 8.189, 12.002], [3.228, 2.502, 12.886], [2.735, 4.225, 10.145], [1.607, 5.415, 12.431], [2.347, 10.496, 7.494], [9.703, 2.262, 13.116], [4.578, 6.407, 7.972], [9.42, 3.395, 10.221], [0.052, 3.98, 11.246], [6.702, 6.511, 10.575], [9.367, 1.804, 10.551], [7.896, 7.128, 8.14], [5.435, 1.147, 6.904], [3.135, 2.264, 6.396], [9.962, 4.317, 7.184], [8.707, 10.373, 12.25], [4.354, 2.448, 8.799], [2.32, 7.533, 7.882], [6.473, 6.124, 6.214], [8.878, 5.3, 6.461], [1.109, 0.936, 5.377], [4.152, 8.504, 9.586], [0.96, 6.769, 8.358], [9.624, 3.639, 8.631], [4.681, 8.892, 7.108], [5.628, 5.337, 7.365], [1.836, 1.881, 9.299], [3.78, 10.468, 5.298], [10.461, 8.487, 11.751], [9.366, 6.349, 15.686], [1.054, 9.862, 9.694], [6.282, 6.046, 22.18], [7.537, 2.544, 23.761], [1.324, 2.502, 20.119], [6.51, 2.49, 20.017], [9.005, 6.048, 22.366], [6.283, 2.545, 22.179], [6.245, 0.795, 24.136], [3.797, 7.57, 18.859], [6.243, 7.801, 24.136], [2.942, 9.429, 18.764], [1.699, 2.957, 13.18], [5.119, 4.19, 20.549], [0.99, 4.297, 24.128], [10.121, 7.797, 22.654], [2.373, 0.769, 20.393], [7.903, 2.334, 18.244], [2.348, 4.324, 20.406], [3.306, 10.368, 15.197], [9.166, 0.836, 18.904], [7.539, 9.543, 23.761], [10.373, 0.728, 20.551], [3.757, 2.547, 22.376], [6.285, 9.542, 22.178], [10.12, 4.296, 22.653], [0.991, 0.796, 24.128], [10.442, 7.885, 20.475], [9.007, 9.546, 22.368], [2.397, 7.643, 20.357], [5.1, 0.928, 20.571], [4.869, 7.799, 22.666], [5.237, 2.489, 18.496], [8.686, 7.795, 24.184], [3.432, 4.297, 24.188], [2.552, 5.939, 18.499], [6.244, 4.299, 24.136], [5.112, 5.883, 18.604], [8.684, 4.297, 24.18], [2.282, 9.545, 23.761], [2.719, 2.563, 18.613], [0.99, 7.796, 24.128], [5.167, 7.846, 20.436], [8.227, 9.645, 18.436], [6.416, 6.018, 20.094], [10.316, 4.274, 20.451], [3.83, 0.782, 18.933], [1.033, 6.041, 22.172], [7.56, 7.494, 19.523], [2.283, 6.044, 23.76], [7.538, 6.047, 23.761], [10.472, 2.496, 18.624], [0.482, 10.168, 18.282], [2.571, 8.712, 14.418], [10.12, 0.797, 22.655], [3.755, 9.549, 22.375], [3.431, 0.797, 24.19], [3.755, 6.048, 22.374], [1.03, 2.544, 22.174], [8.686, 0.795, 24.183], [4.871, 0.797, 22.667], [3.939, 0.769, 16.844], [1.044, 6.111, 20.009], [1.358, 9.451, 20.125], [6.746, 9.444, 19.94], [4.871, 4.299, 22.664], [10.03, 5.987, 18.51], [9.317, 4.125, 18.667], [7.666, 0.796, 20.317], [1.032, 9.542, 22.173], [9.003, 2.546, 22.367], [2.284, 2.546, 23.76], [3.429, 7.797, 24.189], [3.76, 4.258, 19.002], [3.581, 1.279, 13.834], [8.721, 7.669, 17.522], [10.24, 4.544, 14.078], [6.498, 3.134, 13.246], [5.029, 7.111, 14.786], [10.435, 5.343, 15.517], [5.306, 9.577, 15.361], [1.378, 0.26, 15.918], [4.198, 7.972, 16.88], [7.424, 1.518, 14.968], [7.612, 4.405, 19.747], [5.482, 2.899, 15.601], [9.501, 2.418, 15.237], [6.752, 7.852, 16.511], [1.366, 5.818, 15.459], [6.749, 2.925, 14.801], [5.396, 8.097, 15.894], [5.593, 10.044, 18.489], [9.569, 0.689, 16.629], [2.97, 6.758, 14.29], [10.737, 10.156, 16.732], [6.112, 0.986, 16.828], [7.83, 3.907, 15.222], [10.31, 8.772, 16.348]]}, "notes_on_the_results": {"known_limit": "The melt's height was fixed by an assumed volume for each oxide, mostly near its crystal's, so the added thickness largely repeats that input, and says little about which volumes suit a glass. Also, the blank's own HfO₂ opens about two Si–O–Si bridges a cell, and leaves about four more oxygens on one Si, so a gain in bridges against the blank needn't mean that a layer makes any. "}, "run_times": ["melt and quench of 2 cells with the learned potential PET-MAD, 64 runs (168 atoms): 2,067 to 4,628 s each on 4 vCPUs (AMD EPYC, Intel Xeon).", "r²SCAN relaxation, 128 runs (168 atoms): 126 to 1,154 s each on 16 vCPUs (AMD EPYC, Intel Xeon).", "HSE06 single point, 4 runs (168 atoms): 426 to 1,003 s each on 16 vCPUs (AMD EPYC, Intel Xeon)."]}